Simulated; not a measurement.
{"material": "amorphous SiO₂/largely crystalline HfO₂ with an oxide layer of 75% Sc and 25% Ti", "family": "dipole layers between amorphous silica and largely crystalline hafnia", "design": {"dopant": "Ti", "codopant": "Sc", "share": 75}, "added_cations_1e14_per_cm2": {"Sc": 5.44, "Ti": 1.81}, "method": "Learned potentials made this structure. NEP89 quenched the two films, and PET-MAD relaxed them, and then, with every mass set to 25 u, melted the middle of the stack at 5000 K, held it at 3200 K for 4.5 ps, cooled it to 1400 K in 9 ps and then to 100 K, and relaxed it. r²SCAN at 500 eV (PAW, Γ point, dipole correction) then relaxed it for up to 12 steps, towards 0.12 eV/Å. Atoms tagged 0 stayed where the potentials put them, and those tagged 2 moved as one body. The undoped stacks' and crystalline oxides' values were calculated beforehand in the DFT code, with the same PAW files. A threshold shift is the vacuum step of a blank, which is the same stack with a layer of HfO₂, less this stack's.", "check_against_measurements": "This method missed its check: for six elements, differences between mean shifts were 0.32 V off, where 0.25 was allowed and predicting no change gives 0.44. That supports a large change's direction, and not its size. The other quantities are unchecked. Measured with Sc alone, in other stacks: −0.05 V for a whole film of its oxide, with fixed charge taken out (Adachi et al., ECS Transactions 11(4), 157, 2007). Measured with Ti alone, in other stacks: about +0.25 V for 1 nm of its oxide (Maeng et al., Applied Physics Letters 96, 082905, 2010).", "limits": "There is no silicon channel, gate metal or fixed charge, and the layer was put at the interface by hand. The potentials have no explicit long-range electrostatics. PET-MAD's energies favour large dipoles more than r²SCAN's do, so it probably exaggerates differences between layers. The slab's free faces can set its gap. The melt's height is fixed by an assumed volume for each oxide, which the added thickness mostly repeats.", "note": "This is one small glass. Its step scatters from glass to glass by 0.6 to 1.2 V, depending on the layer, so only the mean of many is a prediction. A state's shares are as the DFT code divides it among the atoms, and another division would give other shares.", "zero_of_the_shifts": "The blank only adds HfO₂ to HfO₂, which should shift nothing, yet its vacuum step lies 0.26 ± 0.05 V from that of the stack with no layer, for an unknown cause. So the zero of these shifts is unsure by about that much, and those from the blank were mostly more negative than the measured ones. This layer's mean shift is negative from the blank and positive from the stack with no layer, so the calculation doesn't show which way it moves a threshold.", "threshold_shift_of_all_cells_V": {"mean": -0.134, "standard_error": 0.06, "cells": 128, "mean_from_the_stack_with_no_layer": 0.131}, "r2SCAN": {"vacuum_step_hafnia_less_silica_eV": -1.936, "slab_gap_eV": 3.352, "highest_filled_state_shares": {"O": 0.95, "Si": 0.01, "Hf": 0.02, "Ti": 0.0, "Sc": 0.03}, "lowest_empty_state_shares": {"O": 0.22, "Si": 0.0, "Hf": 0.03, "Ti": 0.72, "Sc": 0.03}, "threshold_shift_V": 0.96, "largest_force_left_eV_per_angstrom": 0.188, "dopants": {"Sc": {"effective_coordination_number": 4.99, "oxygen_bond_angstrom": 2.091, "share_of_its_oxygens_on_Si": 0.2, "share_of_its_oxygens_on_Hf": 0.68}, "Ti": {"effective_coordination_number": 4.08, "oxygen_bond_angstrom": 1.88, "share_of_its_oxygens_on_Si": 0.11, "share_of_its_oxygens_on_Hf": 0.67}}, "Si_O_Si_bridges": 44, "oxygens_on_one_Si": 8, "O_O_bonds": 0}, "structure_from_the_learned_potentials": {"cell_angstrom": [10.5, 10.5, 29.0], "elements": "O O O O O O Si O Si Si Si O O O O O Si Si Si O O O O O O Si Si Si O O O Si O O O O Si O O O O Si O O O O Si Si O O Si Si O O Si O O O O O Si Si Si Si O O O Si O O O Si O O Hf O O Hf O Hf O O O Hf O Hf O O O O Hf O Hf Hf Hf Hf O O O O O O Hf O O O Hf O Hf O O O O Hf O O Hf Hf O O O Hf O O Hf O Hf O O O Hf Hf O O O Hf Hf O O O O Hf O O Ti O O O O O O O O O Sc Ti O Sc Sc O Sc O O Sc Sc", "tags": "101110011011010001010010011000100001011110010000100011110011111001010101211122122221221112212111211211222111121122221212211221122111221221112221111111111111111111111", "positions_angstrom": [[7.58, 2.404, 10.151], [5.072, 6.774, 6.674], [6.055, 5.675, 9.656], [8.133, 4.0, 12.044], [1.82, 8.208, 11.936], [7.881, 7.636, 6.336], [1.552, 8.604, 6.679], [4.603, 4.708, 13.446], [4.457, 5.548, 9.845], [4.148, 9.952, 6.511], [8.574, 10.299, 11.682], [3.689, 6.824, 10.528], [2.979, 3.093, 6.581], [3.028, 2.759, 12.433], [3.766, 5.393, 8.403], [9.77, 1.144, 8.768], [4.413, 2.364, 6.812], [7.443, 7.725, 12.162], [8.202, 1.289, 9.172], [4.215, 4.28, 10.8], [1.189, 4.68, 8.162], [5.832, 3.13, 6.504], [1.669, 0.482, 12.155], [2.469, 7.542, 7.543], [9.342, 5.638, 5.615], [2.216, 6.797, 11.196], [3.171, 1.156, 12.054], [9.357, 4.074, 6.062], [6.7, 7.83, 8.528], [0.802, 9.751, 7.542], [1.152, 6.593, 10.015], [0.252, 5.694, 9.024], [4.373, 0.968, 5.964], [9.897, 6.681, 8.023], [2.63, 5.498, 6.08], [8.218, 7.192, 10.748], [3.447, 0.871, 8.965], [8.577, 8.575, 16.011], [0.835, 9.733, 10.003], [6.167, 2.176, 12.56], [10.083, 5.734, 12.504], [7.42, 2.819, 6.784], [1.883, 1.278, 8.782], [1.042, 3.438, 14.578], [0.444, 3.66, 5.974], [4.423, 2.023, 8.4], [1.805, 4.212, 6.706], [0.62, 0.262, 8.782], [7.571, 9.314, 12.405], [3.784, 10.035, 8.104], [9.432, 7.019, 6.483], [6.34, 7.835, 6.95], [6.002, 7.602, 11.36], [9.829, 4.782, 10.01], [6.768, 7.096, 9.973], [6.251, 5.953, 15.47], [8.34, 2.939, 5.376], [7.462, 1.465, 7.717], [6.266, 3.359, 14.967], [3.721, 0.792, 10.564], [3.562, 4.284, 12.272], [9.685, 4.447, 11.617], [5.346, 4.747, 14.91], [3.541, 6.37, 7.128], [8.438, 3.956, 7.46], [8.11, 10.424, 10.114], [2.795, 9.296, 5.806], [7.517, 2.528, 11.795], [5.598, 9.187, 6.386], [10.005, 9.664, 12.139], [0.24, 7.899, 5.939], [1.016, 9.592, 11.589], [7.589, 3.189, 21.606], [0.594, 7.074, 18.26], [2.118, 6.545, 19.476], [6.486, 10.307, 14.483], [7.588, 10.19, 21.606], [3.75, 1.436, 22.103], [8.601, 1.316, 12.323], [1.085, 6.685, 23.198], [7.632, 1.438, 23.563], [10.117, 6.687, 21.804], [10.116, 3.186, 21.806], [10.167, 1.294, 18.336], [2.379, 4.935, 23.574], [1.085, 3.185, 23.199], [8.543, 4.905, 19.863], [6.254, 1.294, 19.325], [6.392, 8.57, 19.171], [7.632, 4.937, 23.561], [6.339, 3.184, 23.193], [5.922, 5.742, 19.191], [9.002, 4.936, 22.091], [2.137, 3.146, 19.551], [4.568, 4.988, 18.028], [7.434, 10.154, 19.529], [10.439, 1.435, 23.619], [8.937, 2.964, 17.92], [1.25, 4.801, 16.974], [5.192, 1.434, 23.624], [2.0, 8.626, 16.095], [8.667, 10.401, 17.876], [1.085, 10.184, 23.199], [10.438, 4.936, 23.62], [2.338, 6.688, 21.617], [3.546, 3.176, 18.053], [7.546, 3.13, 19.44], [0.95, 1.467, 19.853], [4.869, 1.582, 17.795], [10.115, 10.185, 21.808], [2.937, 8.412, 19.941], [3.524, 1.462, 20.006], [4.863, 10.185, 21.811], [6.339, 6.684, 23.192], [2.38, 1.438, 23.575], [5.192, 8.434, 23.624], [2.106, 0.099, 16.248], [9.002, 1.436, 22.091], [8.774, 1.472, 19.984], [2.337, 3.19, 21.616], [7.59, 6.689, 21.606], [7.455, 6.857, 19.471], [6.433, 1.272, 16.55], [2.38, 8.437, 23.573], [3.751, 8.435, 22.101], [8.517, 6.682, 17.755], [8.248, 6.65, 15.419], [5.192, 4.935, 23.624], [7.631, 8.436, 23.56], [4.183, 4.484, 16.022], [2.367, 10.301, 19.495], [5.422, 1.363, 14.32], [10.438, 8.434, 23.621], [4.863, 3.185, 21.811], [0.873, 0.588, 14.867], [6.339, 10.184, 23.193], [9.003, 8.435, 22.09], [8.907, 8.517, 19.886], [2.397, 6.147, 14.862], [3.755, 1.504, 15.814], [4.864, 6.684, 21.809], [3.75, 4.935, 22.102], [2.337, 10.191, 21.617], [3.454, 4.909, 19.917], [1.716, 6.819, 16.292], [0.873, 4.72, 19.544], [7.802, 6.991, 13.524], [1.287, 1.989, 17.301], [3.588, 10.488, 17.907], [2.339, 5.454, 12.23], [3.205, 6.482, 17.777], [4.036, 0.497, 13.21], [8.592, 4.622, 15.979], [10.374, 6.544, 15.506], [9.68, 8.473, 17.782], [7.751, 3.063, 16.177], [0.814, 10.019, 18.066], [10.038, 5.127, 17.918], [7.869, 10.465, 15.765], [8.765, 1.834, 15.276], [0.775, 5.336, 13.973], [0.074, 3.184, 12.098], [6.234, 3.492, 17.898], [10.492, 1.968, 13.711], [2.307, 3.384, 16.102]]}, "structure_after_r2SCAN": {"cell_angstrom": [10.5, 10.5, 29.0], "elements": "O O O O O O Si O Si Si Si O O O O O Si Si Si O O O O O O Si Si Si O O O Si O O O O Si O O O O Si O O O O Si Si O O Si Si O O Si O O O O O Si Si Si Si O O O Si O O O Si O O Hf O O Hf O Hf O O O Hf O Hf O O O O Hf O Hf Hf Hf Hf O O O O O O Hf O O O Hf O Hf O O O O Hf O O Hf Hf O O O Hf O O Hf O Hf O O O Hf Hf O O O Hf Hf O O O O Hf O O Ti O O O O O O O O O Sc Ti O Sc Sc O Sc O O Sc Sc", "tags": "101110011011010001010010011000100001011110010000100011110011111001010101211122122221221112212111211211222111121122221212211221122111221221112221111111111111111111111", "positions_angstrom": [[7.57, 2.427, 10.114], [5.072, 6.774, 6.674], [6.024, 5.702, 9.72], [8.02, 4.074, 11.976], [1.794, 8.226, 11.929], [7.881, 7.636, 6.336], [1.552, 8.604, 6.679], [4.546, 4.806, 13.369], [4.427, 5.55, 9.851], [4.148, 9.952, 6.511], [8.57, 10.352, 11.686], [3.666, 6.824, 10.538], [2.979, 3.093, 6.581], [2.975, 2.78, 12.448], [3.766, 5.393, 8.403], [9.77, 1.144, 8.768], [4.413, 2.364, 6.812], [7.353, 7.813, 12.14], [8.202, 1.289, 9.172], [4.156, 4.258, 10.765], [1.189, 4.68, 8.162], [5.832, 3.13, 6.504], [1.626, 0.508, 12.16], [2.469, 7.542, 7.543], [9.342, 5.638, 5.615], [2.181, 6.822, 11.174], [3.125, 1.172, 12.056], [9.357, 4.074, 6.062], [6.7, 7.83, 8.528], [0.802, 9.751, 7.542], [1.133, 6.633, 9.986], [0.252, 5.694, 9.024], [4.373, 0.968, 5.964], [9.897, 6.681, 8.023], [2.63, 5.498, 6.08], [8.149, 7.215, 10.771], [3.447, 0.871, 8.965], [8.521, 8.646, 15.927], [0.814, 9.742, 10.01], [6.12, 2.192, 12.495], [9.912, 5.966, 12.435], [7.42, 2.819, 6.784], [1.883, 1.278, 8.782], [0.869, 3.438, 14.734], [0.444, 3.66, 5.974], [4.423, 2.023, 8.4], [1.805, 4.212, 6.706], [0.62, 0.262, 8.782], [7.569, 9.378, 12.418], [3.784, 10.035, 8.104], [9.432, 7.019, 6.483], [6.34, 7.835, 6.95], [5.932, 7.765, 11.3], [9.819, 4.791, 10.016], [6.713, 7.141, 9.98], [6.152, 6.006, 15.498], [8.34, 2.939, 5.376], [7.462, 1.465, 7.717], [6.172, 3.432, 14.86], [3.695, 0.806, 10.575], [3.502, 4.303, 12.231], [9.54, 4.629, 11.621], [5.264, 4.823, 14.846], [3.541, 6.37, 7.128], [8.438, 3.956, 7.46], [8.101, 10.442, 10.123], [2.795, 9.296, 5.806], [7.467, 2.573, 11.744], [5.598, 9.187, 6.386], [9.985, 9.704, 12.157], [0.24, 7.899, 5.939], [0.989, 9.612, 11.593], [7.452, 3.304, 21.463], [0.527, 7.231, 18.135], [2.082, 6.667, 19.301], [6.43, 10.367, 14.364], [7.451, 10.305, 21.464], [3.613, 1.55, 21.96], [8.604, 1.4, 12.282], [0.948, 6.8, 23.056], [7.495, 1.552, 23.421], [9.98, 6.802, 21.662], [9.979, 3.301, 21.664], [10.048, 1.441, 18.28], [2.242, 5.05, 23.432], [0.948, 3.3, 23.056], [8.55, 5.028, 19.761], [6.126, 1.398, 19.185], [6.298, 8.617, 19.014], [7.495, 5.052, 23.419], [6.202, 3.299, 23.05], [6.015, 5.495, 19.198], [8.865, 5.051, 21.948], [1.998, 3.248, 19.379], [4.53, 5.102, 17.926], [7.29, 10.267, 19.391], [10.302, 1.55, 23.476], [8.833, 3.126, 17.833], [1.287, 5.026, 16.971], [5.055, 1.549, 23.482], [2.029, 8.603, 15.833], [8.561, 10.502, 17.78], [0.948, 10.299, 23.056], [10.301, 5.051, 23.478], [2.201, 6.803, 21.474], [3.539, 3.305, 17.982], [7.407, 3.344, 19.298], [0.8, 1.503, 19.826], [4.729, 1.65, 17.68], [9.978, 10.3, 21.665], [2.839, 8.537, 19.814], [3.396, 1.558, 19.846], [4.726, 10.3, 21.669], [6.202, 6.799, 23.049], [2.242, 1.553, 23.433], [5.055, 8.549, 23.481], [2.1, -0.008, 16.098], [8.865, 1.55, 21.948], [8.62, 1.605, 19.848], [2.2, 3.304, 21.473], [7.452, 6.804, 21.463], [7.353, 6.928, 19.347], [6.253, 1.257, 16.414], [2.243, 8.552, 23.43], [3.614, 8.55, 21.959], [8.437, 6.74, 17.644], [8.176, 6.718, 15.352], [5.055, 5.05, 23.481], [7.494, 8.551, 23.418], [4.097, 4.556, 15.939], [2.235, 10.419, 19.371], [5.364, 1.421, 14.272], [10.301, 8.549, 23.478], [4.726, 3.3, 21.669], [0.666, 0.669, 15.02], [6.202, 10.299, 23.05], [8.866, 8.55, 21.948], [8.788, 8.604, 19.749], [2.265, 6.012, 14.685], [3.602, 1.622, 15.748], [4.726, 6.799, 21.667], [3.613, 5.05, 21.96], [2.2, 10.306, 21.474], [3.378, 5.031, 19.776], [1.597, 6.783, 16.065], [0.796, 4.877, 19.483], [7.601, 7.03, 13.497], [1.138, 2.468, 17.552], [3.465, 10.548, 17.776], [2.249, 5.434, 12.144], [3.254, 6.624, 17.672], [3.954, 0.502, 13.233], [8.521, 4.682, 15.78], [10.299, 6.56, 15.362], [9.581, 8.584, 17.698], [7.634, 3.198, 16.113], [0.756, 10.197, 17.845], [10.014, 5.241, 17.9], [7.773, 10.523, 15.682], [8.632, 1.896, 15.228], [0.627, 5.214, 13.77], [-0.015, 3.529, 12.372], [6.218, 3.539, 17.626], [10.319, 2.04, 13.859], [2.255, 3.48, 16.088]]}, "run_times": ["melt and quench of 2 cells with the learned potential PET-MAD, 64 runs (165 atoms): 2,443 to 5,454 s each on 4 vCPUs (AMD EPYC, Intel Xeon).", "r²SCAN relaxation, 128 runs (165 atoms): 82 to 1,142 s each on 16 vCPUs (AMD EPYC, Intel Xeon).", "HSE06 single point, 4 runs (165 atoms): 401 to 666 s each on 16 vCPUs (AMD EPYC)."]}